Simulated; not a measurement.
{"series": "On fluorides and fluorinated surfaces, TiBr₄ hands one Br to a metal atom, and leaves with one of the surface's halogen atoms", "what_changes": "the surface", "about": "These values are gathered from the members' own records, and the series may have further members that aren't given here. A pair of members is compared in the methods that have both. The methods disagree on it if two put it in opposite orders, each by more than any stated margin, and it's otherwise too close to tell if one is within that margin. Signs are counted likewise. A percentage is null where the mean size is within the margin. Agreement between methods doesn't show that they're right.", "quantities": [{"quantity": "the barrier from the lowest earlier minimum on the surface to the saddle, in eV", "methods_and_checks": ["A model of a step in thermal atomic layer etching. Materials and reagents are varied systematically, so this pair needn't be a known or workable etch. A star marks what is bound to the surface. Each gas is the one written molecule, though some would condense or form dimers, as those of Al and Ga do strongly. Plane-wave PAW DFT on slabs in the DFT code, with no zero-point terms. A learned potential proposed the structures, r²SCAN+rVV10 converged them, and any other method is a single point on those. This sort missed our check against the temperatures at which chlorosilanes begin to exchange Cl for F on fluoride powders, which tests only an order. Over 14 cases, the path's highest point over the free reagent in r²SCAN+rVV10 put 16 of 22 like pairs (73%) in the measured order, where the mark was 75% and chance gives 50%. No other reagent or sort of surface was tested. Si(CH₃)₄, which doesn't react, lay above SiCl₄ on 5 of the 5 fluorides that have both values, where the mark was 5 of 6. No single step's measured barrier was found. RPBE has no dispersion term, so can put a state that dispersion binds, as it does a large adsorbed molecule, far too high. The methods' agreement is therefore also counted without it. A search with twice the effort and another seed led DFT to a highest saddle or a product over 0.1 eV lower in 8 of 28 repeated cases (by up to 1.19 eV), and to another sort of outcome in 3. On bare oxides alone, it found a lower one in 4 of 7. "], "members": [{"member": "LaF₃(0001)", "note": "No reliable value was found."}, {"member": "LiF(100)", "note": "F* + TiBr₄ → Br* + TiFBr₃. Ti goes to a bridging F of the same Li atom. In r²SCAN+rVV10 this path's own products lie 0.5 eV above the saddle. Only a part of the step has a saddle."}, {"member": "fluorinated wurtzite ZnO(10-10), with 11.9 F per nm²", "note": "No reliable value was found."}, {"member": "fluorinated β-Ga₂O₃(010), with 11.6 F per nm²", "note": "F* + TiBr₄ → Br* + TiFBr₃. Ti goes to a bridging F of the same Ga atom. The Ti–F bond is already made at the path's start, and its forming may have a barrier. In r²SCAN+rVV10 this path's own products lie 0.3 eV above the saddle. No path was converged up to one of its minima, so a higher saddle may lie there. It's on the prepared surface, which can rebuild to a lower form. Its own record lists a doubt. Its saddle is very loose, or another motion's.", "r²SCAN+rVV10": 0.49, "HSE06-D3(BJ)": 0.39, "rev-vdW-DF2": 0.45, "RPBE": 0.15, "ωB97M-V": 0.51}, {"member": "α-cristobalite SiO₂(101) with 4.9 F per nm²", "note": "F* + TiBr₄ → Br* + TiFBr₃. Ti goes to a terminal F of the same Si atom.", "r²SCAN+rVV10": 1.32, "HSE06-D3(BJ)": 1.33, "rev-vdW-DF2": 1.31, "RPBE": 1.65, "ωB97M-V": 1.33}, {"member": "β-ZrF₄(100)", "note": "F* + TiBr₄ → Br* + TiFBr₃. Ti goes to a terminal F of the same Zr atom. The Ti–F bond is already made at the path's start, and its forming may have a barrier. In r²SCAN+rVV10 this path's own products lie 0.8 eV above the saddle. Its path's highest saddle is another motion's."}], "agreement": {"margin": 0.03, "all methods but RPBE": {"on_each_member's_sign": {"agree": 2, "disagree": 0}, "on_each_pair's_order": {"agree": 1, "disagree": 0}}, "all methods": {"on_each_member's_sign": {"agree": 2, "disagree": 0}, "on_each_pair's_order": {"agree": 1, "disagree": 0}}, "HSE06-D3(BJ) against r²SCAN+rVV10": {"on_each_member's_sign": {"agree": 2, "disagree": 0}, "on_each_pair's_order": {"agree": 1, "disagree": 0}, "mean_difference": -0.045, "mean_absolute_difference_as_percent_of_the_mean_size": 6.1, "mean_absolute_difference_in_changes_between_members_as_percent_of_their_mean_size": 13.3}, "rev-vdW-DF2 against r²SCAN+rVV10": {"on_each_member's_sign": {"agree": 2, "disagree": 0}, "on_each_pair's_order": {"agree": 1, "disagree": 0}, "mean_difference": -0.025, "mean_absolute_difference_as_percent_of_the_mean_size": 2.8, "mean_absolute_difference_in_changes_between_members_as_percent_of_their_mean_size": 3.6}, "ωB97M-V against r²SCAN+rVV10": {"on_each_member's_sign": {"agree": 2, "disagree": 0}, "on_each_pair's_order": {"agree": 1, "disagree": 0}, "mean_difference": 0.015, "mean_absolute_difference_as_percent_of_the_mean_size": 1.7, "mean_absolute_difference_in_changes_between_members_as_percent_of_their_mean_size": 1.2}, "RPBE against r²SCAN+rVV10": {"on_each_member's_sign": {"agree": 2, "disagree": 0}, "on_each_pair's_order": {"agree": 1, "disagree": 0}, "mean_difference": -0.005, "mean_absolute_difference_as_percent_of_the_mean_size": 37.0, "mean_absolute_difference_in_changes_between_members_as_percent_of_their_mean_size": 80.7}}}, {"quantity": "the largest rise on the whole way from the reactants to the products, any desorption included, in eV"}, {"quantity": "the saddle's energy from the gas, in eV", "methods_and_checks": ["A model of a step in thermal atomic layer etching. Materials and reagents are varied systematically, so this pair needn't be a known or workable etch. A star marks what is bound to the surface. Each gas is the one written molecule, though some would condense or form dimers, as those of Al and Ga do strongly. Plane-wave PAW DFT on slabs in the DFT code, with no zero-point terms. A learned potential proposed the structures, r²SCAN+rVV10 converged them, and any other method is a single point on those. This sort missed our check against the temperatures at which chlorosilanes begin to exchange Cl for F on fluoride powders, which tests only an order. Over 14 cases, the path's highest point over the free reagent in r²SCAN+rVV10 put 16 of 22 like pairs (73%) in the measured order, where the mark was 75% and chance gives 50%. No other reagent or sort of surface was tested. Si(CH₃)₄, which doesn't react, lay above SiCl₄ on 5 of the 5 fluorides that have both values, where the mark was 5 of 6. No single step's measured barrier was found. RPBE has no dispersion term, so can put a state that dispersion binds, as it does a large adsorbed molecule, far too high. The methods' agreement is therefore also counted without it. A search with twice the effort and another seed led DFT to a highest saddle or a product over 0.1 eV lower in 8 of 28 repeated cases (by up to 1.19 eV), and to another sort of outcome in 3. On bare oxides alone, it found a lower one in 4 of 7. "], "members": [{"member": "LaF₃(0001)", "note": "No reliable value was found."}, {"member": "LiF(100)", "note": "F* + TiBr₄ → Br* + TiFBr₃. Ti goes to a bridging F of the same Li atom. In r²SCAN+rVV10 this path's own products lie 0.5 eV above the saddle. Only a part of the step has a saddle."}, {"member": "fluorinated wurtzite ZnO(10-10), with 11.9 F per nm²", "note": "F* + TiBr₄ → Br* + TiFBr₃. Ti goes to a bridging F of the same Zn atom. The Ti–F bond is already made at the path's start, and its forming may have a barrier. No path was converged up to one of its minima, so a higher saddle may lie there. It's on the prepared surface, which can rebuild to a lower form. Its own record lists a doubt.", "r²SCAN+rVV10": -0.84, "HSE06-D3(BJ)": -0.93, "rev-vdW-DF2": -0.54, "RPBE": 0.58, "ωB97M-V": -0.81}, {"member": "fluorinated β-Ga₂O₃(010), with 11.6 F per nm²", "note": "F* + TiBr₄ → Br* + TiFBr₃. Ti goes to a bridging F of the same Ga atom. The Ti–F bond is already made at the path's start, and its forming may have a barrier. In r²SCAN+rVV10 this path's own products lie 0.3 eV above the saddle. No path was converged up to one of its minima, so a higher saddle may lie there. It's on the prepared surface, which can rebuild to a lower form. Its own record lists a doubt. Its saddle is very loose, or another motion's.", "r²SCAN+rVV10": -1.07, "HSE06-D3(BJ)": -1.23, "rev-vdW-DF2": -0.77, "RPBE": 0.22}, {"member": "α-cristobalite SiO₂(101) with 4.9 F per nm²", "note": "F* + TiBr₄ → Br* + TiFBr₃. Ti goes to a terminal F of the same Si atom.", "r²SCAN+rVV10": 0.94, "HSE06-D3(BJ)": 0.83, "RPBE": 1.89, "ωB97M-V": 0.93}, {"member": "β-ZrF₄(100)", "note": "F* + TiBr₄ → Br* + TiFBr₃. Ti goes to a terminal F of the same Zr atom. The Ti–F bond is already made at the path's start, and its forming may have a barrier. In r²SCAN+rVV10 this path's own products lie 0.8 eV above the saddle. Its path's highest saddle is another motion's."}]}, {"quantity": "the adsorption energy, in eV", "methods_and_checks": ["A model of a step in thermal atomic layer etching. Materials and reagents are varied systematically, so this pair needn't be a known or workable etch. A star marks what is bound to the surface. Each gas is the one written molecule, though some would condense or form dimers, as those of Al and Ga do strongly. Plane-wave PAW DFT on slabs in the DFT code, with no zero-point terms. A learned potential proposed the structures, r²SCAN+rVV10 converged them, and any other method is a single point on those. This sort missed our check against the temperatures at which chlorosilanes begin to exchange Cl for F on fluoride powders, which tests only an order. Over 14 cases, the path's highest point over the free reagent in r²SCAN+rVV10 put 16 of 22 like pairs (73%) in the measured order, where the mark was 75% and chance gives 50%. No other reagent or sort of surface was tested. Si(CH₃)₄, which doesn't react, lay above SiCl₄ on 5 of the 5 fluorides that have both values, where the mark was 5 of 6. No single step's measured barrier was found. RPBE has no dispersion term, so can put a state that dispersion binds, as it does a large adsorbed molecule, far too high. The methods' agreement is therefore also counted without it. A search with twice the effort and another seed led DFT to a highest saddle or a product over 0.1 eV lower in 8 of 28 repeated cases (by up to 1.19 eV), and to another sort of outcome in 3. On bare oxides alone, it found a lower one in 4 of 7. "], "members": [{"member": "LaF₃(0001)", "note": "F* + TiBr₄ → Br* + TiFBr₃. The gas is bound as an adduct, by its Ti to the surface's F. Its own record lists a doubt.", "r²SCAN+rVV10": -1.3, "HSE06-D3(BJ)": -1.53, "rev-vdW-DF2": -0.95, "RPBE": 0.31, "ωB97M-V": -1.35}, {"member": "LiF(100)", "note": "F* + TiBr₄ → Br* + TiFBr₃. The gas is bound as an adduct, by its Ti to the surface's F.", "r²SCAN+rVV10": -0.49, "HSE06-D3(BJ)": -0.92, "rev-vdW-DF2": -0.28, "RPBE": 0.52, "ωB97M-V": -0.49}, {"member": "fluorinated wurtzite ZnO(10-10), with 11.9 F per nm²", "note": "F* + TiBr₄ → Br* + TiFBr₃. The gas is bound as an adduct, by its Ti to the surface's O. A ligand has all but passed to the surface. It's on the prepared surface, which can rebuild to a lower form. Its own record lists a doubt.", "r²SCAN+rVV10": -1.86, "HSE06-D3(BJ)": -1.78, "rev-vdW-DF2": -0.98, "RPBE": 1.28, "ωB97M-V": -1.8}, {"member": "fluorinated β-Ga₂O₃(010), with 11.6 F per nm²", "note": "F* + TiBr₄ → Br* + TiFBr₃. The gas is bound as an adduct, by its Ti to the surface's F. It's on the prepared surface, which can rebuild to a lower form. Its own record lists a doubt.", "r²SCAN+rVV10": -1.57, "HSE06-D3(BJ)": -1.62, "rev-vdW-DF2": -1.22, "RPBE": 0.07, "ωB97M-V": -1.52}, {"member": "α-cristobalite SiO₂(101) with 4.9 F per nm²", "note": "F* + TiBr₄ → Br* + TiFBr₃.", "r²SCAN+rVV10": -0.38, "HSE06-D3(BJ)": -0.5, "rev-vdW-DF2": -0.3, "RPBE": 0.24, "ωB97M-V": -0.4}, {"member": "β-ZrF₄(100)", "note": "F* + TiBr₄ → Br* + TiFBr₃. The gas is bound as an adduct, by its Ti to the surface's F. A ligand has all but passed to the surface. Its own record lists a doubt.", "r²SCAN+rVV10": -0.91, "HSE06-D3(BJ)": -0.94, "rev-vdW-DF2": -0.47, "RPBE": 0.9, "ωB97M-V": -0.89}], "agreement": {"margin": 0.03, "all methods but RPBE": {"on_each_member's_sign": {"agree": 6, "disagree": 0}, "on_each_pair's_order": {"agree": 11, "disagree": 1, "too_close_to_tell": 3}}, "all methods": {"on_each_member's_sign": {"agree": 0, "disagree": 6}, "on_each_pair's_order": {"agree": 6, "disagree": 9}}, "HSE06-D3(BJ) against r²SCAN+rVV10": {"on_each_member's_sign": {"agree": 6, "disagree": 0}, "on_each_pair's_order": {"agree": 14, "disagree": 0, "too_close_to_tell": 1}, "mean_difference": -0.13, "mean_absolute_difference_as_percent_of_the_mean_size": 14.4, "mean_absolute_difference_in_changes_between_members_as_percent_of_their_mean_size": 29.2}, "rev-vdW-DF2 against r²SCAN+rVV10": {"on_each_member's_sign": {"agree": 6, "disagree": 0}, "on_each_pair's_order": {"agree": 12, "disagree": 1, "too_close_to_tell": 2}, "mean_difference": 0.385, "mean_absolute_difference_as_percent_of_the_mean_size": 35.5, "mean_absolute_difference_in_changes_between_members_as_percent_of_their_mean_size": 42.5}, "ωB97M-V against r²SCAN+rVV10": {"on_each_member's_sign": {"agree": 6, "disagree": 0}, "on_each_pair's_order": {"agree": 15, "disagree": 0}, "mean_difference": 0.01, "mean_absolute_difference_as_percent_of_the_mean_size": 3.1, "mean_absolute_difference_in_changes_between_members_as_percent_of_their_mean_size": 7.1}, "RPBE against r²SCAN+rVV10": {"on_each_member's_sign": {"agree": 0, "disagree": 6}, "on_each_pair's_order": {"agree": 6, "disagree": 9}, "mean_difference": 1.64, "mean_absolute_difference_as_percent_of_the_mean_size": 151.0, "mean_absolute_difference_in_changes_between_members_as_percent_of_their_mean_size": 136.3}}}, {"quantity": "the reaction energy, in eV", "methods_and_checks": ["A model of a step in thermal atomic layer etching. Materials and reagents are varied systematically, so this pair needn't be a known or workable etch. A star marks what is bound to the surface. Each gas is the one written molecule, though some would condense or form dimers, as those of Al and Ga do strongly. Plane-wave PAW DFT on slabs in the DFT code, with no zero-point terms. A learned potential proposed the structures, r²SCAN+rVV10 converged them, and any other method is a single point on those. This sort missed our check against the temperatures at which chlorosilanes begin to exchange Cl for F on fluoride powders, which tests only an order. Over 14 cases, the path's highest point over the free reagent in r²SCAN+rVV10 put 16 of 22 like pairs (73%) in the measured order, where the mark was 75% and chance gives 50%. No other reagent or sort of surface was tested. Si(CH₃)₄, which doesn't react, lay above SiCl₄ on 5 of the 5 fluorides that have both values, where the mark was 5 of 6. No single step's measured barrier was found. RPBE has no dispersion term, so can put a state that dispersion binds, as it does a large adsorbed molecule, far too high. The methods' agreement is therefore also counted without it. A search with twice the effort and another seed led DFT to a highest saddle or a product over 0.1 eV lower in 8 of 28 repeated cases (by up to 1.19 eV), and to another sort of outcome in 3. On bare oxides alone, it found a lower one in 4 of 7. "], "members": [{"member": "LaF₃(0001)", "note": "F* + TiBr₄ → Br* + TiFBr₃. The surface after is in the lowest form that was found with the ligand on that atom, and not the path's own. Its own record lists a doubt.", "r²SCAN+rVV10": -0.4, "rev-vdW-DF2": -0.32, "RPBE": -0.16, "HSE06-D3(BJ)": -0.5, "ωB97M-V": -0.52}, {"member": "LiF(100)", "note": "F* + TiBr₄ → Br* + TiFBr₃.", "r²SCAN+rVV10": 0.15, "HSE06-D3(BJ)": -0.02, "rev-vdW-DF2": 0.24, "RPBE": 0.26, "ωB97M-V": 0.06}, {"member": "fluorinated wurtzite ZnO(10-10), with 11.9 F per nm²", "note": "F* + TiBr₄ → Br* + TiFBr₃. It's on the prepared surface, which can rebuild to a lower form. The surface after is in the lowest form that was found with the ligand on that atom, and not the path's own. r²SCAN+rVV10 chose that product, and in RPBE the path's own is lower. Its own record lists a doubt.", "r²SCAN+rVV10": -0.94, "rev-vdW-DF2": -0.89, "RPBE": -0.71, "ωB97M-V": -0.98}, {"member": "fluorinated β-Ga₂O₃(010), with 11.6 F per nm²", "note": "F* + TiBr₄ → Br* + TiFBr₃. It's on the prepared surface, which can rebuild to a lower form. Its own record lists a doubt.", "r²SCAN+rVV10": -0.77, "HSE06-D3(BJ)": -0.87, "rev-vdW-DF2": -0.76, "RPBE": -0.6, "ωB97M-V": -0.8}, {"member": "α-cristobalite SiO₂(101) with 4.9 F per nm²", "note": "F* + TiBr₄ → Br* + TiFBr₃.", "r²SCAN+rVV10": 0.44, "HSE06-D3(BJ)": 0.37, "rev-vdW-DF2": 0.38, "RPBE": 0.39, "ωB97M-V": 0.35}, {"member": "β-ZrF₄(100)", "note": "F* + TiBr₄ → Br* + TiFBr₃. Its own record lists a doubt.", "r²SCAN+rVV10": 0.07, "HSE06-D3(BJ)": 0.06, "rev-vdW-DF2": 0.1, "RPBE": 0.2, "ωB97M-V": 0.05}]}]}